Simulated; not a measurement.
{"formula": "Sr2GdRuO6", "space_group": "P2_1/c", "property": "magnetic ordering temperature, exchange couplings and magnons", "method": {"name": "r²SCAN linear response, with a classical Monte Carlo", "program": "The DFT code and UppASD 6.0.2", "known_error": "On insulators it came within a fifth of the measured ordering temperature for 10 of 16 in our first test, but within a quarter for only 3 of 11 in a second, where it gave 0.5 to 5 times the measured one."}, "notes": ["These values belong to the calculated collinear order, which may well not be the real one, and another order would have others.", "The spins are turned slightly, with all the electrons free to relax, and the energy is mapped on E = −Σ J e·e over pairs of unit vectors, so a positive J favours parallel spins.", "The response is on a k-mesh of 36 points, with 412 empty bands and a smearing of 0.05 eV.", "The model leaves out anisotropy, which can hold a collinear order against a small gain.", "The Curie–Weiss temperature is much rougher than an ordering temperature, and can have the wrong sign where couplings compete.", "A coupling's neighbours are the number of such pairs that an atom of its first site has, on average.", "An element's sites are numbered as they come in the structure.", "The remaining notes are on the crystal's structure and ground state.", "r²SCAN can choose the wrong magnetic order, or give one to a crystal that really has none."], "caution": "Some of these results are doubtful; see the notes after them.", "structure": {"cell": {"a": 5.792, "b": 5.852, "c": 10.013, "beta": 124.9}, "sites": [["Sr", "4e", 0.2596, 0.0374, 0.7507], ["Gd", "2a", 0, 0, 0], ["Ru", "2d", 0.5, 0, 0.5], ["O", "4e", 0.1922, 0.0203, 0.2689], ["O", "4e", 0.2713, 0.6959, 0.0397], ["O", "4e", 0.3498, 0.23, 0.0422]], "relaxed_in": "r²SCAN", "starting_structure": "a calculated one from the Materials Project"}, "values": {"neel_temperature_K": null, "mean_field_temperature_K": null, "curie_weiss_temperature_K": -110, "model_keeps_the_order": false, "magnon_bandwidth_meV": null, "mean_spins_with_what_they_induce_μB": {"Gd": 6.96, "Ru": 2.9}, "chief_couplings": [{"pair": "Gd–Ru", "distance_Å": 4.11, "neighbours": 6, "spins": "67% opposed", "J_meV": -5.06}, {"pair": "Ru–Ru", "distance_Å": 5.8, "neighbours": 6, "spins": "67% opposed", "J_meV": {"from": -5.15, "to": -2.86}}, {"pair": "Ru–Ru", "distance_Å": 5.83, "neighbours": 4, "spins": "half opposed", "J_meV": -3.73}, {"pair": "Ru–Ru", "distance_Å": 5.85, "neighbours": 2, "spins": "opposed", "J_meV": -4.27}]}, "ground_state": {"method": "r²SCAN", "program": "dft", "energy_above_hull_meV_per_atom": 0, "magnetic_order": "antiferromagnetic"}, "notes_on_the_results": {"notes": ["In this calculation it is an insulator. The moments on O1 (0.11 μB), O2 (0.11 μB) and O3 (0.11 μB) count as induced, and not as spins.", "All of one atom's couplings add up to: Gd +10.3, Ru +20.8 meV. In such a sum each counts as positive where it favours this order. The model fades them out between 7 and 14 Å, and each sum is of the faded ones, though the chief couplings are given whole. Pairs that the crystal's symmetry relates have different couplings in this order, which no Heisenberg model on a rigid lattice would give. The couplings are therefore averaged, and then add up to: Gd +10.3, Ru +24.9 meV. In the model, parallel spins lie 36 meV per spin above this order, with the structure held.", "Cooled in UppASD, the model ends in a spiral or canted state, 0.91 meV per spin below this order. That gain is 9.4% of the cooled state's energy. In that state the Gd–Ru pairs at 4.11 Å that are parallel in this order have a mean cosine of −0.86, and the Gd–Ru pairs at 4.11 Å that are opposed in this order have a mean cosine of −0.25. That is for the averaged couplings. With those that were calculated, a small turn lowers this order's energy markedly, so a canted state or another order may lie lower.", "In a classical Monte Carlo (UppASD) the cooled state orders at 46 K, against 89 K in mean field. Since that state isn't the collinear order that was calculated, neither of its temperatures is given as a value. Couplings from small turns may not hold so far from the calculated order, so they suggest only that turning some spins would lower it.", "In our tests this response put near neighbours' couplings up to about 4 meV too far in favour of the order that it started from. With couplings as weak as these, that can decide whether the order is stable, and raise its temperature and its magnons' energies and speeds.", "With the same couplings, quantum spins that all had one S would have mean-field and Curie–Weiss temperatures (S + 1)/S times as large as these classical ones. But the model's moments differ in size, and if the real spins do too, no such factor holds.", "The remaining notes are on the crystal's structure and ground state.", "In rougher runs, whose k-points may differ, another magnetic order has nearly the lowest one's energy, and a gap in r²SCAN that is about 0.4 eV wider.", "Without a U, the gap in r²SCAN of a compound with moments on an open d shell can be several times too narrow.", "The ground state leaves out spin–orbit coupling, which is strong on Ru, and can change or remove the moments, and with them the order and any gap."]}, "run_times": {"this_property": ["r²SCAN single point (40 atoms, 36 k-points, spin-polarised, light settings): 22 s on 16 vCPUs (AMD EPYC).", "r²SCAN single point with exchange couplings (40 atoms, 36 k-points, spin-polarised): 12 min on 32 vCPUs (AMD EPYC).", "UppASD, classical Heisenberg Monte Carlo temperature scan with the model's ground state (8 spins and 680 couplings per cell, supercells of some thousands of spins): 45 s on 16 vCPUs (Intel Xeon).", "Together these used 7.0 vCPU-hours."]}}